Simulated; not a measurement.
{"formula": "RbGdCuSe3", "space_group": "Cmcm", "property": "magnetic ground state among collinear orders", "method": {"name": "r²SCAN+rVV10", "program": "dft", "known_error": "On compounds whose moments are Gd's in our tests, it told rightly whether a magnet has a net moment or is an antiferromagnet in 74 of 88, and gave a net moment to 14 of the 68 antiferromagnets. Its competing phases and elements may have used any of our builds. Put on one zero, their energies agreed within 0.13 meV per atom in nine of ten, but about one magnetic run in fifty ended in another state."}, "notes": ["The moments are spins alone, and a site's is that within a sphere whose radius is about 0.4 of its atom's shortest bond.", "A label such as Se1 counts that element's sites, in the structure's order."], "caution": "Some of these results are doubtful; see the notes after them.", "values": {"magnetic_order": "antiferromagnetic", "kind_of_order_is_decided_in_this_method": true, "net_moment_μB_per_formula_unit": 0.0, "site_moments_μB": {"Gd": [6.97, -6.97], "Cu": [0.25, -0.25], "Se1": [0.14, -0.14], "Se2": [0.11, -0.11]}, "list_of_orders": [{"order": "the ground state's order (spins opposed in none of the Gd–Gd pairs at 4.09 Å, none at 5.47 Å and all at 7.62 Å)", "energy_meV_per_magnetic_atom": -7.9}, {"order": "parallel spins on Gd with Cu opposed", "energy_meV_per_magnetic_atom": 0}, {"order": "spins opposed in none of the Gd–Gd pairs at 4.09 Å, half at 5.47 Å and none at 7.62 Å", "energy_meV_per_magnetic_atom": 8.0}, {"order": "spins opposed in none of the Gd–Gd pairs at 4.09 Å, half at 5.47 Å and all at 7.62 Å", "energy_meV_per_magnetic_atom": 10.7}, {"order": "spins opposed in none of the Gd–Gd pairs at 4.09 Å, all at 5.47 Å and all at 7.62 Å", "energy_meV_per_magnetic_atom": 26}]}, "structure": {"cell": {"a": 4.089, "b": 14.672, "c": 10.942}, "sites": [["Rb", "4c", 0, 0.2596, 0.25], ["Gd", "4a", 0, 0, 0], ["Cu", "4c", 0, 0.542, 0.25], ["Se", "4c", 0, 0.9482, 0.25], ["Se", "8f", 0, 0.3715, 0.5626]], "relaxed_in": "r²SCAN+rVV10", "starting_structure": "a calculated one from the Alexandria database"}, "ground_state": {"method": "r²SCAN+rVV10", "program": "dft", "energy_above_hull_meV_per_atom": 48}, "notes_on_the_results": {"notes": ["By their coarse meshes of k-points, the list's energies can be several meV off.", "Spins are parallel out to 6.83 Å, and opposed in all of the Gd–Gd pairs at 7.62 Å and in none at 8.18 Å. The spins form alternating (010) layers, 7.3 Å apart. The pairs that Se bridges at over 140° are Gd–Se–Gd at 5.47 Å (149°), all parallel.", "This is the lowest state found from nine collinear starts. The list's distances and energies, per Gd, are from rougher runs with fewer k-points, on the structure relaxed from parallel spins. With the full k-points, and relaxed only where that promised a gain, this state lies 7.1 meV per Gd below the state whose large Gd spins are parallel. Relaxing this order promised next to no gain, so its structure is the one to which the parallel start relaxed. The list leaves out further states, from +26 up.", "r²SCAN+rVV10 can choose the wrong magnetic order in a metal."]}}